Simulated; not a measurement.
{"formula": "AcV3(BO3)4", "space_group": "R3", "property": "orbital make-up of the electronic states", "method": {"name": "r²SCAN+U (U = 1 eV on V), with Löwdin's projections of the states", "program": "our DFT code", "known_error": "In our tests on eleven compounds of Cr to Ni, VASP's U, which acts on other orbitals than our DFT code's, gave the d states 1 to 9 points more of the valence edge, in one made the lowest empty state another band's, and moved the d states' centre up by up to 0.4 eV and the anion's p down by up to 0.6 in the five where those were compared, while another choice of orbitals often changes a share by 10 to 60% of itself."}, "notes": ["Our DFT code projects the states on free atoms' orbitals, made orthogonal by Löwdin's method, and our own script averages over energy, so counts and shares are approximate.", "A shell's centre is the mean energy of the middle 80% of its filled states, over all its element's atoms, and its marks are the means around their 10% and 90% points. Its count includes its share of the bonds, so a formally empty shell has one too.", "What a shell has below the lowest energy that is counted, as in the 2s bands of N, O and F, is left out, so its count can be short.", "Energies are from the valence-band top, and states are counted down to −12 eV. A shell may have gaps between its marks, so its centre is a mean and needn't be a level. Weight in a distant band can pull a mark far out, and the centre too.", "The U lowers the filled states of the shell that it acts on and raises the empty ones, so these figures depend on its size.", "The shares of the highest filled and the lowest empty state are means over any states that are degenerate with them. Those within 0.3 eV can differ, since a flatter band nearby can outweigh that state.", "The rest of the states lies in shells that aren't named, such as most elements' outer s, or in no orbital, as between the atoms. Most metals' empty p shells aren't projected on, so their neighbours' counts and shares take in part of that weight.", "The d shell of Ac is wide enough to take in part of the neighbours' states, so its weight in the filled states can be too high.", "The f shell of Ac is empty in the free atom, so its count is mixed in from other states, and its weight in the filled states depends much on the projection.", "The values leave out spin–orbit coupling.", "The remaining notes are on the crystal's structure and ground state.", "In our tests on oxides, the gap in r²SCAN with a U missed measured ones by 0.5 eV on average, and was about as often too wide as too narrow.", "r²SCAN+U can choose the wrong magnetic order, or give one to a crystal that really has none.", "With a U, an order of the d orbitals can distort a crystal far more than it really does."], "caution": "The crystal's structure or ground state is in some doubt; see the notes after the results.", "structure": {"cell": {"a": 9.679, "c": 7.77}, "sites": [["Ac", "3a", 0, 0, 0], ["V", "9b", 0.0074, 0.559, 0.0244], ["B", "3a", 0, 0, 0.5143], ["B", "9b", 0.1107, 0.3381, 0.8522], ["O", "9b", 0.0105, 0.5895, 0.5333], ["O", "9b", 0.0262, 0.2101, 0.205], ["O", "9b", 0.1327, 0.4354, 0.4866], ["O", "9b", 0.1447, 0.1424, 0.5173]], "relaxed_in": "r²SCAN+U (U = 1 eV on V)", "starting_structure": "a calculated one from the Alexandria database"}, "values": {"filled_shells": {"Ac 6d": {"electrons_per_atom": 1.0, "centre_eV": -4.69, "lower_mark_eV": -7.2, "upper_mark_eV": -2.4}, "Ac 5f": {"electrons_per_atom": 0.4, "centre_eV": -4.25, "lower_mark_eV": -7.3, "upper_mark_eV": -2.2}, "V 3d": {"electrons_per_atom": 3.1, "centre_eV": -2.19, "lower_mark_eV": -6.7, "upper_mark_eV": -0.1}, "B 2p": {"electrons_per_atom": 1.0, "centre_eV": -6.15, "lower_mark_eV": -7.2, "upper_mark_eV": -4.2}, "O 2p": {"electrons_per_atom": 4.9, "centre_eV": -4.51, "lower_mark_eV": -7.5, "upper_mark_eV": -2.3}}, "shares_within_0.3_eV_of_the_valence_band_top_percent": {"V 3d": 76, "O 2p": 21, "B 2p": 1, "Ac 6d": 1, "the rest": 2}, "shares_within_0.3_eV_of_the_conduction_band_bottom_percent": {"V 3d": 86, "O 2p": 10, "B 2p": 2, "the rest": 2}, "shares_of_the_highest_filled_state_percent": {"V 3d": 73, "O 2p": 23, "B 2p": 2, "the rest": 2}, "shares_of_the_lowest_empty_state_percent": {"V 3d": 87, "O 2p": 7, "B 2p": 3, "Ac 6d": 1, "the rest": 2}, "other_spins_edge_below_the_valence_band_top_eV": 1.51, "other_spins_edge_above_the_conduction_band_bottom_eV": 1.18, "top_and_bottom_have_opposite_spins": false}, "ground_state": {"method": "r²SCAN+U", "program": "our DFT code", "energy_above_hull_meV_per_atom": 28, "magnetic_order": "ferromagnetic"}, "notes_on_the_results": {"notes": ["The remaining notes are on the crystal's structure and ground state.", "The crystal's relaxation began in space group R32 with 20 atoms in the primitive cell, and didn't keep that symmetry.", "The electrons with a U may settle in several states, and this is the lowest that a search found in this cell."]}, "run_times": {"this_property": ["Our DFT code, r²SCAN+U single point with density of states (20 atoms, 5×5×5 k-mesh, 10×10×10 k-mesh for the density of states, spin-polarised): 4.0 min on 16 vCPUs (Intel Xeon)."]}}